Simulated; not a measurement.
{"material": "amorphous SiO₂/largely crystalline HfO₂ with an oxide layer of 50% Nb and 50% Y", "family": "dipole layers between amorphous silica and largely crystalline hafnia", "design": {"dopant": "Nb", "codopant": "Y", "share": 50}, "added_cations_1e14_per_cm2": {"Nb": 3.63, "Y": 3.63}, "method": "Learned potentials made this structure. NEP89 quenched the two films, and PET-MAD relaxed them, and then, with every mass set to 25 u, melted the middle of the stack at 5000 K, held it at 3200 K for 4.5 ps, cooled it to 1400 K in 9 ps and then to 100 K, and relaxed it. r²SCAN at 500 eV (PAW, Γ point, dipole correction) then relaxed it for up to 12 steps, towards 0.12 eV/Å. Atoms tagged 0 stayed where the potentials put them, and those tagged 2 moved as one body. The undoped stacks' and crystalline oxides' values were calculated beforehand in the DFT code, with the same PAW files. A threshold shift is the vacuum step of a blank, which is the same stack with a layer of HfO₂, less this stack's.", "check_against_measurements": "This method missed its check: for six elements, differences between mean shifts were 0.32 V off, where 0.25 was allowed and predicting no change gives 0.44. That supports a large change's direction, and not its size. The other quantities are unchecked. No measured shift was compared for Nb. Measured with Y alone, in other stacks: −0.14 V for 0.1 nm of its oxide, and −0.22 V for 0.7 nm (Zheng et al., IEEE Transactions on Electron Devices, 2022).", "limits": "There is no silicon channel, gate metal or fixed charge, and the layer was put at the interface by hand. The potentials have no explicit long-range electrostatics. PET-MAD's energies favour large dipoles more than r²SCAN's do, so it probably exaggerates differences between layers. The slab's free faces can set its gap. The melt's height is fixed by an assumed volume for each oxide, which the added thickness mostly repeats.", "note": "This is one small glass. Its step scatters from glass to glass by 0.6 to 1.2 V, depending on the layer, so only the mean of many is a prediction. A state's shares are as the DFT code divides it among the atoms, and another division would give other shares.", "zero_of_the_shifts": "The blank only adds HfO₂ to HfO₂, which should shift nothing, yet its vacuum step lies 0.26 ± 0.05 V from that of the stack with no layer, for an unknown cause. So the zero of these shifts is unsure by about that much, and those from the blank were mostly more negative than the measured ones. This layer's mean shift is negative from the blank and positive from the stack with no layer, so the calculation doesn't show which way it moves a threshold.", "threshold_shift_of_all_cells_V": {"mean": -0.158, "standard_error": 0.061, "cells": 126, "mean_from_the_stack_with_no_layer": 0.104}, "r2SCAN": {"vacuum_step_hafnia_less_silica_eV": -0.737, "slab_gap_eV": 3.815, "highest_filled_state_shares": {"Si": 0.01, "O": 0.95, "Hf": 0.02, "Y": 0.01, "Nb": 0.01}, "lowest_empty_state_shares": {"Si": 0.01, "O": 0.32, "Hf": 0.01, "Y": 0.01, "Nb": 0.64}, "threshold_shift_V": -0.504, "largest_force_left_eV_per_angstrom": 0.192, "dopants": {"Nb": {"effective_coordination_number": 4.36, "oxygen_bond_angstrom": 1.891, "share_of_its_oxygens_on_Si": 0.35, "share_of_its_oxygens_on_Hf": 0.29}, "Y": {"effective_coordination_number": 5.7, "oxygen_bond_angstrom": 2.265, "share_of_its_oxygens_on_Si": 0.45, "share_of_its_oxygens_on_Hf": 0.41}}, "Si_O_Si_bridges": 43, "oxygens_on_one_Si": 10, "O_O_bonds": 0}, "structure_from_the_learned_potentials": {"cell_angstrom": [10.5, 10.5, 29.0], "elements": "Si Si O O O O Si Si O Si Si Si O O Si O O O O O Si Si Si O Si Si O O Si Si O Si O O O O O Si Si O O O O O O O O O O O Si O Si O O O Si O O O Si O O O O O O O O Si Si O O O O O Hf Hf Hf O O O Hf O O O O O Hf O Hf O Hf O O O O Hf O O Hf O Hf Hf Hf O O Hf Hf O Hf O O O O O Hf O O O O O Hf Hf Hf O Hf O Hf O O O O O O Hf O O O O O Hf O Hf Y O O O O O O Nb O Nb Nb O Y O O O O Y O O Nb O O Y", "tags": "111011101000100000101010100111110001000011100110010010100101111001100101112111111212122221212121122212221112112222121112212121122211112222221121111111111111111111111111", "positions_angstrom": [[1.637, 9.962, 12.26], [8.142, 1.027, 8.991], [1.998, 5.678, 9.346], [2.651, 1.291, 7.013], [2.222, 8.602, 12.81], [8.548, 1.144, 12.579], [4.438, 6.937, 10.904], [8.625, 1.405, 5.904], [8.397, 6.697, 12.329], [2.862, 2.906, 6.944], [1.826, 6.92, 8.297], [10.411, 3.842, 5.854], [5.811, 6.99, 11.808], [6.499, 3.457, 7.177], [7.624, 4.631, 7.221], [4.256, 3.054, 6.022], [7.015, 5.874, 6.398], [8.949, 10.359, 5.481], [7.349, 9.04, 12.545], [7.37, 8.236, 5.356], [9.693, 0.72, 11.548], [3.783, 0.12, 7.051], [5.184, 3.579, 11.735], [3.461, 9.398, 6.02], [7.318, 7.734, 11.626], [7.291, 8.768, 8.562], [8.755, 1.414, 7.547], [1.028, 6.056, 16.658], [10.29, 3.514, 12.104], [7.823, 3.928, 10.102], [0.247, 1.991, 11.564], [2.074, 7.0, 13.007], [2.096, 7.242, 5.151], [6.136, 8.044, 7.672], [7.091, 1.838, 5.418], [3.27, 6.466, 11.952], [9.135, 4.276, 6.767], [0.604, 6.722, 5.638], [6.324, 7.329, 6.208], [3.176, 3.6, 8.402], [2.032, 0.589, 13.36], [0.047, 9.919, 12.004], [7.583, 2.396, 9.618], [7.843, 4.937, 8.785], [9.776, 2.42, 5.272], [7.474, 8.018, 10.017], [1.726, 8.315, 9.159], [1.421, 3.504, 6.437], [3.222, 7.095, 7.474], [9.19, 4.057, 10.989], [3.409, 7.758, 5.995], [8.639, 8.682, 7.603], [9.552, 6.845, 13.504], [4.869, 7.239, 5.487], [4.121, 8.419, 10.416], [10.0, 7.893, 5.373], [8.78, 8.806, 5.954], [2.362, 10.321, 10.818], [7.026, 10.352, 8.81], [6.501, 4.191, 11.027], [3.334, 4.754, 9.528], [2.692, 6.61, 14.412], [4.867, 2.059, 12.04], [5.224, 0.85, 6.826], [3.758, 9.966, 8.512], [9.558, 3.403, 13.582], [4.525, 5.895, 9.658], [0.204, 5.249, 5.017], [0.657, 6.54, 7.255], [2.948, 9.275, 9.706], [5.748, 2.313, 6.305], [9.243, 0.445, 10.02], [3.677, 2.466, 20.066], [6.179, 2.397, 20.272], [7.87, 2.497, 23.977], [8.837, 2.636, 19.634], [7.512, 6.008, 18.732], [5.011, 4.06, 19.837], [4.956, 7.906, 19.836], [8.179, 9.052, 16.384], [8.978, 4.801, 17.95], [2.62, 6.002, 23.971], [10.101, 7.804, 19.871], [10.312, 2.5, 23.92], [10.33, 1.075, 14.904], [7.872, 5.996, 23.972], [2.614, 9.501, 23.975], [10.266, 7.752, 21.963], [9.017, 7.749, 23.55], [0.892, 4.125, 18.355], [6.43, 9.497, 22.45], [0.865, 2.561, 20.337], [9.018, 0.746, 23.552], [0.953, 6.073, 20.162], [7.543, 4.244, 22.16], [6.079, 8.042, 14.775], [8.791, 5.99, 20.267], [3.764, 0.748, 23.55], [5.016, 0.747, 21.965], [7.545, 0.744, 22.164], [2.175, 2.483, 18.678], [5.016, 7.746, 21.963], [3.764, 7.75, 23.547], [3.766, 4.249, 23.552], [9.918, 0.846, 19.813], [6.224, 9.496, 20.276], [0.878, 8.046, 18.261], [1.18, 6.002, 22.444], [7.599, 9.472, 18.379], [5.892, 5.998, 20.266], [6.43, 5.996, 22.449], [7.544, 7.748, 22.162], [5.016, 4.247, 21.967], [10.267, 0.748, 21.964], [0.968, 9.441, 20.34], [10.313, 6.001, 23.917], [2.023, 6.027, 18.357], [6.5, 4.215, 18.459], [0.956, 0.775, 18.582], [2.294, 7.752, 22.156], [2.295, 0.751, 22.158], [3.389, 7.525, 18.607], [6.429, 2.494, 22.45], [7.428, 2.313, 17.938], [1.178, 9.501, 22.445], [8.911, 9.488, 19.97], [4.867, 0.756, 19.764], [10.308, 9.501, 23.919], [1.181, 2.5, 22.447], [2.619, 2.501, 23.976], [8.744, 0.676, 18.119], [6.333, 7.728, 18.357], [8.879, 7.55, 18.215], [4.812, 4.374, 13.119], [5.055, 9.497, 23.918], [9.017, 4.245, 23.547], [5.061, 2.497, 23.924], [5.063, 6.001, 23.923], [7.865, 9.497, 23.983], [2.295, 4.25, 22.16], [3.427, 4.564, 18.655], [9.99, 4.278, 19.804], [10.267, 4.246, 21.962], [2.215, 9.62, 18.642], [4.777, 6.354, 14.105], [3.426, 0.797, 18.218], [8.546, 2.68, 16.202], [9.376, 8.348, 14.19], [3.699, 9.565, 20.05], [1.525, 2.48, 16.553], [6.784, 3.01, 14.117], [7.521, 9.133, 14.556], [4.901, 4.9, 15.693], [5.052, 3.194, 15.085], [8.329, 2.037, 14.341], [7.24, 0.456, 14.768], [10.198, 7.831, 16.35], [1.692, 9.909, 16.346], [1.242, 4.129, 12.312], [3.35, 2.352, 14.681], [0.498, 6.711, 12.766], [10.312, 4.256, 16.242], [5.776, 2.456, 16.578], [3.731, 3.873, 10.836], [1.556, 0.994, 15.392], [6.275, 0.582, 18.272], [9.509, 5.979, 14.882], [2.733, 2.518, 12.482]]}, "structure_after_r2SCAN": {"cell_angstrom": [10.5, 10.5, 29.0], "elements": "Si Si O O O O Si Si O Si Si Si O O Si O O O O O Si Si Si O Si Si O O Si Si O Si O O O O O Si Si O O O O O O O O O O O Si O Si O O O Si O O O Si O O O O O O O O Si Si O O O O O Hf Hf Hf O O O Hf O O O O O Hf O Hf O Hf O O O O Hf O O Hf O Hf Hf Hf O O Hf Hf O Hf O O O O O Hf O O O O O Hf Hf Hf O Hf O Hf O O O O O O Hf O O O O O Hf O Hf Y O O O O O O Nb O Nb Nb O Y O O O O Y O O Nb O O Y", "tags": "111011101000100000101010100111110001000011100110010010100101111001100101112111111212122221212121122212221112112222121112212121122211112222221121111111111111111111111111", "positions_angstrom": [[1.588, 9.878, 12.236], [8.152, 1.006, 8.974], [1.962, 5.663, 9.326], [2.651, 1.291, 7.013], [2.174, 8.511, 12.749], [8.47, 1.038, 12.374], [4.394, 6.903, 10.83], [8.625, 1.405, 5.904], [8.315, 6.559, 12.058], [2.862, 2.906, 6.944], [1.826, 6.92, 8.297], [10.411, 3.842, 5.854], [5.751, 6.952, 11.722], [6.499, 3.457, 7.177], [7.624, 4.631, 7.221], [4.256, 3.054, 6.022], [7.015, 5.874, 6.398], [8.949, 10.359, 5.481], [7.327, 8.984, 12.325], [7.37, 8.236, 5.356], [9.686, 0.623, 11.434], [3.783, 0.12, 7.051], [5.133, 3.612, 11.702], [3.461, 9.398, 6.02], [7.245, 7.64, 11.484], [7.291, 8.768, 8.562], [8.755, 1.414, 7.547], [0.882, 5.711, 16.248], [10.259, 3.382, 12.081], [7.796, 3.901, 10.087], [0.242, 1.889, 11.491], [1.976, 6.894, 12.847], [2.096, 7.242, 5.151], [6.136, 8.044, 7.672], [7.091, 1.838, 5.418], [3.177, 6.422, 11.796], [9.135, 4.276, 6.767], [0.604, 6.722, 5.638], [6.324, 7.329, 6.208], [3.176, 3.6, 8.402], [1.845, 0.469, 13.448], [0.019, 9.816, 11.904], [7.604, 2.363, 9.612], [7.843, 4.937, 8.785], [9.776, 2.42, 5.272], [7.464, 7.919, 9.91], [1.724, 8.319, 9.159], [1.421, 3.504, 6.437], [3.222, 7.095, 7.474], [9.13, 3.975, 11.037], [3.409, 7.758, 5.995], [8.639, 8.682, 7.603], [9.465, 6.715, 13.207], [4.869, 7.239, 5.487], [4.119, 8.404, 10.379], [10.0, 7.893, 5.373], [8.78, 8.806, 5.954], [2.386, 10.318, 10.854], [7.026, 10.352, 8.81], [6.425, 4.154, 10.904], [3.295, 4.741, 9.528], [2.538, 6.471, 14.259], [4.813, 2.115, 12.13], [5.224, 0.85, 6.826], [3.758, 9.966, 8.512], [9.648, 3.104, 13.592], [4.499, 5.859, 9.59], [0.204, 5.249, 5.017], [0.657, 6.54, 7.255], [2.949, 9.277, 9.706], [5.748, 2.313, 6.305], [9.308, 0.368, 9.892], [3.44, 2.091, 19.562], [5.937, 1.992, 19.767], [7.597, 2.125, 23.52], [8.627, 2.295, 19.238], [7.255, 5.677, 18.276], [4.773, 3.701, 19.384], [4.692, 7.533, 19.378], [8.083, 8.862, 16.081], [8.816, 4.584, 17.532], [2.347, 5.63, 23.514], [9.782, 7.414, 19.466], [10.038, 2.128, 23.463], [9.796, 0.426, 14.754], [7.599, 5.624, 23.515], [2.34, 9.129, 23.518], [9.992, 7.381, 21.506], [8.743, 7.377, 23.093], [0.681, 3.742, 17.91], [6.156, 9.125, 21.993], [0.652, 2.115, 19.856], [8.744, 0.374, 23.095], [0.688, 5.655, 19.764], [7.269, 3.872, 21.703], [5.973, 8.063, 14.535], [8.501, 5.642, 19.848], [3.49, 0.376, 23.093], [4.742, 0.375, 21.508], [7.272, 0.373, 21.707], [1.924, 2.095, 18.209], [4.743, 7.374, 21.506], [3.49, 7.378, 23.09], [3.493, 3.877, 23.095], [9.713, 0.47, 19.36], [5.957, 9.121, 19.831], [0.622, 7.563, 17.969], [0.907, 5.63, 21.987], [7.334, 9.114, 18.022], [5.611, 5.649, 19.815], [6.157, 5.624, 21.992], [7.27, 7.376, 21.705], [4.742, 3.876, 21.51], [9.994, 0.376, 21.507], [0.687, 9.167, 19.875], [10.039, 5.629, 23.46], [1.783, 5.649, 17.957], [6.343, 3.867, 18.118], [0.636, 0.393, 17.936], [2.02, 7.381, 21.699], [2.022, 0.38, 21.702], [3.129, 7.19, 18.142], [6.156, 2.122, 21.993], [7.134, 1.925, 17.648], [0.904, 9.13, 21.988], [8.656, 9.123, 19.59], [4.578, 0.363, 19.3], [10.034, 9.13, 23.462], [0.907, 2.129, 21.99], [2.345, 2.129, 23.519], [8.441, 0.327, 17.783], [6.048, 7.384, 17.891], [8.584, 7.24, 17.816], [4.907, 4.555, 12.999], [4.781, 9.125, 23.46], [8.744, 3.874, 23.09], [4.787, 2.125, 23.467], [4.789, 5.629, 23.466], [7.592, 9.126, 23.526], [2.021, 3.878, 21.703], [3.225, 4.218, 18.206], [9.736, 3.947, 19.337], [9.993, 3.875, 21.505], [1.946, 9.17, 18.227], [4.656, 6.406, 14.084], [3.116, 0.364, 17.761], [8.413, 2.39, 15.984], [9.279, 8.178, 13.926], [3.431, 9.178, 19.631], [1.27, 2.081, 16.044], [6.807, 3.06, 13.83], [7.44, 9.081, 14.306], [5.114, 4.979, 15.617], [5.077, 3.306, 14.849], [8.121, 1.856, 14.156], [6.956, 0.368, 14.523], [10.028, 7.5, 16.021], [1.289, 9.196, 16.035], [1.184, 4.062, 12.247], [3.348, 2.802, 14.483], [0.423, 6.645, 12.481], [10.136, 3.978, 15.798], [5.628, 2.255, 16.247], [3.664, 3.848, 10.833], [0.975, 0.402, 15.309], [5.961, 0.179, 17.809], [9.376, 5.762, 14.508], [2.647, 2.445, 12.493]]}, "run_times": ["melt and quench of 2 cells with the learned potential PET-MAD, 64 runs (168 atoms): 2,430 to 6,181 s each on 4 vCPUs (AMD EPYC, Intel Xeon).", "r²SCAN relaxation, 128 runs (168 atoms): 105 to 1,023 s each on 16 vCPUs (AMD EPYC, Intel Xeon).", "HSE06 single point, 4 runs (168 atoms): 433 to 1,474 s each on 16 vCPUs (AMD EPYC, Intel Xeon)."]}